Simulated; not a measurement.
{"formula": "KCuZrSe3", "space_group": "Cmcm", "property": "point defect", "of": {"defect": "K vacancy"}, "method": {"name": "r²SCAN supercell at one k-point, searched from several starting structures in PBEsol, corrected for its size, and set against HSE06's band edges", "program": "VASP 6.6.1, with our DFT code for the band edges and the permittivity, and pydefect 0.10.1 for the correction"}, "notes": ["Charges from +1 to −1 were calculated, in a supercell of 60 atoms whose images lie 10.2 Å apart. There, at one mean-value k-point, away from Γ, VASP relaxed five defect structures with PBEsol, and then, with r²SCAN, the best at each charge that the defect held. A relaxation stops, often at its first step in the second functional, once it is predicted to gain under 4 meV more in the first or 8 meV in the second, and that gain is counted. One that runs out of steps may have up to 50 meV left. The size correction (after Kumagai and Oba) uses a static permittivity of 8 to 137 by axis, from our DFT code's perturbation theory with r²SCAN. That functional gives this crystal a direct gap of only 0.51 eV, so the permittivity is a rough one, from a coarse k-mesh that avoids the points of high symmetry.", "The remaining notes are on the crystal's structure and ground state.", "r²SCAN puts Cu's and Ag's filled d levels too high, so such a compound's gap is typically 0.6 to 1.1 eV too narrow, and can close."], "structure": {"cell": {"a": 3.898, "b": 14.682, "c": 10.206}, "sites": [["K", "4c", 0, 0.2519, 0.25], ["Cu", "4c", 0, 0.5328, 0.25], ["Zr", "4a", 0, 0, 0], ["Se", "4c", 0, 0.9328, 0.25], ["Se", "8f", 0, 0.3765, 0.5541]], "relaxed_in": "r²SCAN", "starting_structure": "a calculated one from the Materials Project"}, "values": {"host_band_gap_eV": 1.01, "stable_charges": [0, -1], "transition_levels": [{"charges": "0/-1", "above_valence_band_eV": 0.0, "below_conduction_band_eV": 1.01, "kind": "shallow acceptor"}], "formation_energy_with_fermi_level_at_valence_band_top_eV": {"0": 0.12, "-1": 0.12}, "formation_energy_with_fermi_level_in_mid_gap_eV": -0.39, "growth_for_these_energies": {"favours_the_defect": "most", "chemical_potentials_from_elements_at_0_K_eV": {"K": -2.82}, "in_equilibrium_with": ["solid ZrSe₂ from the Materials Project", "solid CuSe from our own calculations"]}, "opposite_growth": {"chemical_potentials_from_elements_at_0_K_eV": {"K": -1.59}, "in_equilibrium_with": ["elemental Cu", "solid K₂ZrSe₃ (structure by analogy)"], "adds_to_formation_energy_eV": 1.23}}, "ground_state": {"method": "r²SCAN", "program": "our DFT code", "energy_above_hull_meV_per_atom": 0, "magnetic_order": "none"}, "notes_on_the_results": {"notes": ["Aligned by the mean electrostatic potential, HSE06's valence-band top lies 0.39 eV below r²SCAN's, and its conduction-band bottom 0.11 eV above r²SCAN's, whose gap is 0.51 eV with the supercell's settings. Unless it is said below, a deep level stays put while those edges move, so its depth changes by that edge's shift.", "The level (0/−1) is shallow: no deeper state of its hole was found by a search that began in PBEsol, and a hydrogen-like model with a calculated band mass of 0.44 free-electron masses binds it by under 0.01 eV.", "At a charge of −1, its 8 nearest Se (at first 3.29 to 3.60 Å away) move by under 0.05 Å on average, its 2 nearest Cu (at first 3.76 Å away) move about 0.05 Å outwards, and its 2 nearest K (at first 3.90 Å away) move about 0.2 Å inwards.", "With the Fermi level less than 0.89 eV below the conduction-band bottom its energy is below zero, so it would form until it had pushed the Fermi level back."], "on_the_method": {"known_error": "This sort of defect wasn't checked systematically, but donors' levels deeper than 0.1 eV were 0.4 eV from measured ones on average, and anion vacancies' 0.6 eV; formation energies were 0.5 eV off for Schottky and Frenkel pairs, nearly all in halides, and a like calculation of neutral oxygen vacancies was 0.8 eV off."}}, "run_times": {"this_property": ["Our DFT code, r²SCAN single point (12 atoms, 48 k-points): 15 s on 4 vCPUs (Intel Xeon Platinum 8488C).", "Our DFT code, HSE06 single point with band energies (12 atoms, 81 k-points, bands at 3 k-points): 5.0 min on 16 vCPUs (Intel Xeon).", "Our DFT code, r²SCAN single point with band energies (12 atoms, 81 k-points, bands at 4 k-points): 9 s on 4 vCPUs (AMD EPYC).", "Our DFT code, r²SCAN DFPT permittivity and Born charges with their ground state (12 atoms, 48 k-points): 2.6 min on 16 vCPUs (AMD EPYC).", "Our DFT code, r²SCAN DFPT Γ-point phonons with their ground state (12 atoms, 48 k-points): 41 min on 16 vCPUs (Intel Xeon).", "pydefect, finite-size charge corrections, 4 runs: 3 to 4 s each on 4 vCPUs (AMD EPYC), summing to 13 s.", "Its runs, timed or not, include those on the perfect crystal, and any on an element, but not those behind its hull of competing phases."]}}